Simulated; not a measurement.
{"formula": "MgZn7Se8", "space_group": "F-43m", "property": "a dopant's or impurity's charge states, levels and formation energy", "of": {"defect": "K on Zn's site", "site": ["Zn", "4b", 0.5, 0.5, 0.5]}, "series": ["Guests on Zn's site in MgZn7Se8 (F-43m)", "K on Zn's site in different crystals"], "results": {"r²SCAN": {"method": {"name": "r²SCAN supercell at one k-point, searched from several starting structures in PBEsol, corrected for its size, and set against HSE06's band edges, with the energies of the states that are stable or nearly so from a larger supercell of 128 atoms", "program": "VASP 6.6.1 for the supercells and the alignment of the band edges, and our DFT code for the host's permittivities, gap in HSE06 and competing phases, with our own scripts for the search, the relaxations and the size correction", "known_error": "As it's run here, 23 levels of single acceptors were 0.20 eV from measured ones on average, or 48% of their mean depth, and mostly too deep. It gave no value for 1 more, which may be the harder ones. The tests of the method as it's run here weren't blind: the calculation, and our rules for which values count, were refined after results on those cases had been seen, though nothing was fitted to them. With earlier builds and no larger supercell, a blind test missed our pass mark on 15 acceptors, whose depths were 0.20 eV from measured ones on average (75% of the mean depth), and mostly too large. Localised holes have come out as much as 0.8 eV too deep, which for Zn in Ga₂O₃ was 108% of the measured depth. Formation energies were checked only for 8 interstitial 3d metals in Si, and were 0.43 eV (16%) from measured ones on average, and mostly too low.", "formation_energies": "They are VASP's, all raised by 0.04 eV, which is our DFT code's difference from it on single points at a charge of −1, each with its own elements. That is because VASP's PAW files here are lighter."}, "values": {"host_band_gap_in_HSE06_eV": 2.5, "stable_charges": [0, -1], "further_charges_may_be_stable": true, "transition_levels": [{"charges": "0/-1", "rests_on": "the carrier's orbital in the distorted cell without it, which avoids self-interaction", "above_valence_band_eV": 0.78, "below_conduction_band_eV": 1.72, "kind": "hole localised at the defect"}], "formation_energy_with_fermi_level_at_valence_band_top_eV": {"+1": 2.39, "0": 2.25, "-1": 3.02}, "formation_energy_with_fermi_level_in_mid_gap_eV": 1.78, "growth_for_these_energies": {"favours_the_defect": "most", "chemical_potentials_from_elements_at_0_K_eV": {"K": -2.18, "Zn": -1.56}, "in_equilibrium_with": ["the phases into which the crystal would decompose, in its place", "solid ZnSe from the Materials Project", "solid K₂Se₃ from the Materials Project", "solid K₂Zn₃Se₄ from the Materials Project"]}, "unpaired_electrons": {"0": 1, "-1": 0}}, "bader_charges": {"method": "Bader's partition of r²SCAN's density in our DFT code, on VASP's structures and spins, in units of e. They are usually much smaller than formal charges.", "by_the_cell's_charge": {"−1": {"guest": 0.76, "atom_that_it_replaces": 0.84, "nearest_neighbours": [{"element": "Se", "count": 4, "mean_charge": -0.94, "in_the_perfect_crystal": -0.84}]}}}, "second_code": {"method": "Our DFT code repeated the stable states in r²SCAN as single points on VASP's structures and spins, with its own PAW files and its own energies of the elements. It then searched each for a lower electronic state, with the spin free and the atoms held. The structures, the band edges, any change in a larger supercell and any hydrogen-like estimate are taken from the first calculation, so those aren't checked. For a localised carrier only the closed shell at its structure was repeated, since its energy is taken from that.", "levels_above_valence_band": {"(0/−1)": {"VASP_eV": 0.78, "dft_eV": 0.76, "difference_as_percent_of_the_gap": -0.7}}, "formation_energy_from_the_elements_in_mid_gap": {"VASP_eV": 1.12, "dft_eV": 1.16, "difference_as_percent": 3.8}, "search_by_charge": {"−1": "It found no state more than 0.05 eV lower."}}}, "HSE06": {"method": {"name": "HSE06 supercell at one k-point, with the atoms relaxed from where r²SCAN left them after a search in PBEsol, and corrected for its size, with r²SCAN's changes of energy in a larger supercell of 128 atoms", "program": "Our DFT code, after the semilocal runs in VASP 6.6.1, with our own scripts for the search, the relaxations and the size correction", "known_error": "As it's run here, 22 levels of single acceptors were 0.12 eV from measured ones on average, or 29% of their mean depth. It gave no value for 2 more, which may be the harder ones. The tests of the method as it's run here weren't blind: the calculation, and our rules for which values count, were refined after results on those cases had been seen, though nothing was fitted to them. It usually binds a localised hole less deeply than the study in r²SCAN does."}, "values": {"host_band_gap_eV": 2.5, "stable_charges": [1, 0, -1], "further_charges_may_be_stable": true, "transition_levels": [{"charges": "+1/0", "above_valence_band_eV": 0.24, "below_conduction_band_eV": 2.26, "doubt": "One of its states may have a widely spread carrier, so it is less sure"}, {"charges": "0/-1", "above_valence_band_eV": 0.51, "below_conduction_band_eV": 1.99, "doubt": "One of its states may have a widely spread carrier, so it is less sure"}]}}, "DD-RSH-CAM": {"method": {"name": "DD-RSH-CAM supercell at one k-point, with the atoms relaxed from where r²SCAN left them after a search in PBEsol, and corrected for its size, with r²SCAN's changes of energy in a larger supercell of 128 atoms", "program": "Our DFT code, after the semilocal runs in VASP 6.6.1, with our own scripts for the search, the relaxations and the size correction", "known_error": "As it's run here, 20 levels of single acceptors were 0.53 eV from measured ones on average, or 122% of their mean depth, and mostly too deep. We count that as a miss. It gave no value for 4 more, which may be the harder ones. The tests of the method as it's run here weren't blind: the calculation, and our rules for which values count, were refined after results on those cases had been seen, though nothing was fitted to them. Localised holes have come out over 1 eV too deep, which for Li in MgO is over 150% of the measured depth."}, "values": {"host_band_gap_eV": 3.2, "stable_charges": [1, 0, -1], "further_charges_may_be_stable": true, "transition_levels": [{"charges": "+1/0", "above_valence_band_eV": 0.52, "below_conduction_band_eV": 2.68}, {"charges": "0/-1", "above_valence_band_eV": 0.84, "below_conduction_band_eV": 2.36}]}}}, "formation_energy_from_the_elements_in_mid_gap": {"about": "The guest comes from its element at 0 K, and any atom that it replaces returns to its own, so no compound limits their chemical potentials. The Fermi level is in the middle of HSE06's gap, and each method has its own lowest charge there. The elements have r²SCAN's structures and magnetic orders in each method, but for weak moments and moves worth under 0.05 eV, and any change that r²SCAN found in a larger supercell is added in each. Unless it's noted otherwise, the r²SCAN and rev-vdW-DF2 values are VASP's, shifted by our DFT code's difference from it on single points in r²SCAN. The HSE06 value comes from the same code and supercells as its levels, with no dispersion forces. The rev-vdW-DF2 value comes from single points in VASP on r²SCAN's structures and spins, at each charge within 0.5 eV of the lowest in r²SCAN. HSE06's and rev-vdW-DF2's formation energies haven't been checked against measurements.", "r²SCAN": {"program": "VASP, shifted towards our DFT code", "charge": -1, "energy_eV": 1.16}, "HSE06": {"program": "our DFT code", "charge": -1, "energy_eV": 1.53, "by_charge_with_fermi_level_at_valence_band_top_eV": {"+1": 2.03, "0": 2.27, "−1": 2.78}}, "rev-vdW-DF2": {"program": "VASP, shifted towards our DFT code", "charge": -1, "energy_eV": 1.29}, "agreement": {"on_the_sign": "they agree", "spread_eV": 0.37, "spread_as_percent_of_the_mean_size": 28}}, "explaining_quantities": {"about": "These are for the first supercell, and the charges that came out stable, except those whose energy is only an estimate. Each functional relaxes from the last one's structure, and stops once it's predicted to gain under 8 meV more (16 in r²SCAN, after its first step), so distances may be a few hundredths of an Å off its own minimum, or still the last one's. One k-point can split bonds that should be equal, by as much as 6% for a soft centre in a narrow gap, and so a splitting of that size doesn't show a real distortion. A guest's move off its site may be false too. Orbitals are Kohn–Sham ones at the supercell's one k-point, which misses the band edges, and count from that functional's own valence-band top with no correction for the cell's charge, so they aren't transition levels. The nearest atoms needn't all be bonded.", "host_band_edges_on_r²SCAN's_structure_with_the_mean_potentials_aligned": {"r²SCAN": {"valence_band_top_eV": 0.0, "conduction_band_bottom_eV": 1.95}, "HSE06": {"valence_band_top_eV": -0.34, "conduction_band_bottom_eV": 2.16}}, "host_static_permittivity_in_r²SCAN_principal_values": [9.2, 9.2, 9.2], "r²SCAN": {"moments_and_shares": "within VASP's atomic spheres", "nearest_atoms_of_the_replaced_atom_Å": {"Se": [2.47, 2.47, 2.47, 2.47]}, "by_charge": {"0": {"nearest_atoms_Å": {"Se": [2.86, 2.93, 2.93, 2.95]}, "guest_off_its_site_Å": 0.41, "largest_move_of_a_host_atom_Å": 0.79, "percent_of_the_trapped_carrier_on_the_guest": 5}, "-1": {"no_atom_moved_in_this_functional": true, "nearest_atoms_Å": {"Se": [2.9, 2.9, 2.91, 2.92]}, "guest_off_its_site_Å": 0.22, "largest_move_of_a_host_atom_Å": 0.64, "the_cell's_moment_μB": 0, "highest_filled_orbital": {"eV": 0.15, "percent_on_the_guest": 3}, "lowest_empty_orbital": {"eV": 2.89, "percent_on_the_guest": 0}}}}, "HSE06": {"moments_and_shares": "Hirshfeld's and Voronoi's, in our DFT code", "nearest_atoms_of_the_replaced_atom_Å": {"Se": [2.47, 2.47, 2.47, 2.47]}, "by_charge": {"+1": {"nearest_atoms_Å": {"Se": [2.9, 2.9, 2.91, 3.21, 3.22, 3.52, 3.61], "Zn": [3.12, 3.18, 3.19]}, "guest_off_its_site_Å": 1.77, "largest_move_of_a_host_atom_Å": 1.09, "the_cell's_moment_μB": 0, "highest_filled_orbital": {"eV": -0.06, "percent_on_the_guest": 2}, "lowest_empty_orbital": {"eV": 2.84, "percent_on_the_guest": 1}}, "0": {"nearest_atoms_Å": {"Se": [2.88, 2.89, 2.99, 3.0]}, "guest_off_its_site_Å": 0.65, "largest_move_of_a_host_atom_Å": 0.74, "the_cell's_moment_μB": 1, "moment_on_the_guest_μB": 0.04, "highest_filled_orbital": {"eV": 0.1, "percent_on_the_guest": 3}, "lowest_empty_orbital": {"eV": 0.59, "percent_on_the_guest": 4}}, "-1": {"nearest_atoms_Å": {"Se": [2.87, 2.89, 2.9, 2.9]}, "guest_off_its_site_Å": 0.21, "largest_move_of_a_host_atom_Å": 0.6, "the_cell's_moment_μB": 0, "highest_filled_orbital": {"eV": 0.1, "percent_on_the_guest": 3}, "lowest_empty_orbital": {"eV": 3.46, "percent_on_the_guest": 1}}}}, "DD-RSH-CAM": {"moments_and_shares": "Hirshfeld's and Voronoi's, in our DFT code", "nearest_atoms_of_the_replaced_atom_Å": {"Se": [2.47, 2.47, 2.47, 2.47]}, "by_charge": {"+1": {"nearest_atoms_Å": {"Se": [2.89, 2.92, 2.92, 3.19, 3.19, 3.49, 3.6], "Zn": [3.1, 3.17, 3.18]}, "guest_off_its_site_Å": 1.8, "largest_move_of_a_host_atom_Å": 1.07, "the_cell's_moment_μB": 0, "highest_filled_orbital": {"eV": -0.01, "percent_on_the_guest": 2}, "lowest_empty_orbital": {"eV": 3.31, "percent_on_the_guest": 1}}, "0": {"nearest_atoms_Å": {"Se": [2.86, 2.86, 2.99, 2.99]}, "guest_off_its_site_Å": 0.7, "largest_move_of_a_host_atom_Å": 0.74, "the_cell's_moment_μB": 1, "moment_on_the_guest_μB": 0.04, "highest_filled_orbital": {"eV": 0.17, "percent_on_the_guest": 4}, "lowest_empty_orbital": {"eV": 1.1, "percent_on_the_guest": 4}}, "-1": {"nearest_atoms_Å": {"Se": [2.88, 2.88, 2.88, 2.9]}, "guest_off_its_site_Å": 0.2, "largest_move_of_a_host_atom_Å": 0.6, "the_cell's_moment_μB": 0, "highest_filled_orbital": {"eV": 0.14, "percent_on_the_guest": 4}, "lowest_empty_orbital": {"eV": 4.15, "percent_on_the_guest": 1}}}}}, "structure": {"host": {"relaxed_in": "r²SCAN", "relaxed_by": "our DFT code", "cell": {"a": 11.404}, "sites": [["Mg", "4a", 0, 0, 0], ["Zn", "4b", 0.5, 0.5, 0.5], ["Zn", "24g", 0.0001, 0.25, 0.25], ["Se", "16e", 0.128, 0.128, 0.128], ["Se", "16e", 0.6251, 0.6251, 0.6251]], "starting_structure": "an ordered model of a disordered alloy, made by putting other elements into a structure from the Materials Project or the Crystallography Open Database and relaxing it with the learned potential PET-OMat"}, "defect_in_r²SCAN": {"supercell_vectors_Å": [[0.0, 11.404, 0.0], [-11.404, 0.0, 0.0], [0.0, 0.0, 11.404]], "the_16_nearest_atoms_from_the_guest_by_charge_Å": {"0": [["Se", 1.63, 1.62, 1.71], ["Se", -1.88, 1.33, -1.81], ["Se", 1.34, -1.88, -1.8], ["Se", -1.84, -1.85, 1.39], ["Zn", 2.74, 2.73, -0.22], ["Zn", -0.31, 2.72, 2.8], ["Zn", 2.74, -0.32, 2.8], ["Zn", -0.29, 2.62, -3.07], ["Zn", 2.63, -0.3, -3.07], ["Zn", -3.14, 2.62, -0.22], ["Zn", 2.63, -3.15, -0.22], ["Zn", -3.13, -0.3, 2.69], ["Zn", -0.28, -3.14, 2.69], ["Zn", -3.14, -0.28, -3.08], ["Zn", -0.26, -3.15, -3.07], ["Zn", -3.12, -3.13, -0.18]], "-1": [["Se", -1.5, 1.8, -1.71], ["Se", 1.8, -1.5, -1.71], ["Se", -1.65, -1.65, 1.74], ["Se", 1.76, 1.75, 1.55], ["Zn", -2.78, -2.78, -0.05], ["Zn", -2.77, 0.15, 2.87], ["Zn", 0.16, -2.77, 2.87], ["Zn", -2.75, 0.18, -2.96], ["Zn", 0.18, -2.76, -2.96], ["Zn", -2.74, 3.05, -0.08], ["Zn", 3.06, -2.75, -0.08], ["Zn", 0.19, 3.04, 2.84], ["Zn", 3.05, 0.18, 2.83], ["Zn", 0.14, 3.04, -2.95], ["Zn", 3.05, 0.13, -2.95], ["Zn", 3.04, 3.03, -0.03]]}}}, "notes": {"on all the methods": ["Charges from +1 to −1 were calculated, in a supercell of 64 atoms whose images lie 11.4 Å apart. There, at one mean-value k-point, away from Γ, VASP relaxed 50 defect structures with PBEsol, and then, with r²SCAN, the best at each charge that the defect held. A relaxation stops, often at its first step in the second functional, once it is predicted to gain under 4 meV more in the first or 8 meV in the second (16 after its first step), and that gain is counted. One that runs out of steps may have up to 50 meV left. The size correction (after Kumagai and Oba) uses a static permittivity of 9.2. Of the structures in PBEsol, 20 began from random distortions on the reported site, at charges of +1, 0 and −1, and twelve of these came to no usable end. Where PBEsol left other forms near the best there, the lowest few were relaxed in r²SCAN too. Last, five in PBEsol began from the best structure of a nearby charge. That stage found no clearly lower state that is counted. Since the first supercell's size can decide between close structures, two more of them, at a charge of −1, were relaxed in r²SCAN in a larger one too. No clearly lower state came of that. Each of two sites of Zn had its own search through the charges. The numbers here are for the site Zn1, on which the defect costs least in r²SCAN, to within 0.05 eV, at a charge of 0.", "The levels on the other site are only for information, and are from r²SCAN's energies in the first supercell, counted from HSE06's valence-band top. On Zn2 it costs 0.11 eV more in mid-gap, and has (0/−1) at 0.73 eV.", "Only the nearest neighbours are listed, so longer bonds may be left out.", "An element's sites are numbered in the order in which the structure lists them.", "Every value leaves out spin–orbit coupling, which in r²SCAN narrows the host's gap by 0.12 eV (6%).", "The host was relaxed with its symmetry kept. On a coarser k-mesh that both codes took, VASP's gap with the supercell's PAW files differs from our DFT code's in HSE06 by −0.019 eV (−0.7%), and in DD-RSH-CAM by −0.023 eV (−0.7%).", "DD-RSH-CAM's share of exact exchange comes from the electronic permittivity in r²SCAN, and wasn't made self-consistent. Fitted to the screening in the random-phase approximation on r²SCAN's bands, its inverse range is 1.22 Å⁻¹.", "The search can still miss a lower structure. In 91 settled defects of a random sample, twelve further random starting structures at each charge that they held lowered the least energy at some Fermi level by over 0.1 eV in 11, in r²SCAN's first supercell. The median of those falls was 0.4 eV (17% of the gap), and the largest 1.9 eV. Counting unstable charges too, 27 of 424 states fell by over 0.1 eV. This record's values include no such further random structures.", "To scale any error here, 0.1 eV is 4% of this crystal's gap in HSE06. The tests and other runs of ours that the methods' notes cite mostly used earlier builds of the programs."], "on r²SCAN": ["Aligned by the mean electrostatic potential, HSE06's valence-band top lies 0.34 eV below r²SCAN's, and its conduction-band bottom 0.20 eV above r²SCAN's, whose gap is 1.95 eV with the supercell's settings. Unless it is said below, a deep level stays put while those edges move, so its depth changes by that edge's shift.", "With r²SCAN, VASP also relaxed the states that are stable or nearly so in a larger supercell, of 128 atoms whose images lie 16.1 Å apart, and corrected them likewise. That changed their energies by +0.07 eV at +1, +0.03 eV at 0 with the hole trapped and +0.06 eV at −1. The results include those changes, while the structures are the first cell's. Any other charge takes the change of the nearest one that was repeated without a trapped carrier. Counting from the valence-band top, the first cell alone gave (0/−1) at 0.75 eV.", "At the level (0/−1) the hole is localised on a single Se (one with 1 K and 3 Zn neighbours). Its energy is taken from the orbital that it empties, in the distorted cell with that orbital filled, since r²SCAN would spread it out, and moves with the valence-band top from r²SCAN to HSE06. It isn't known whether the defect can turn positive, since no starting structure put a second hole into the first one's distortion.", "At a charge of −1, it has 4 Se at 2.91 Å, where Zn had 4 Se at 2.47 Å. At a charge of 0 the defect has the localised hole. 51% of its orbital is on one Se, with 6% on another Se nearby. The first Se's 3 bonds to Zn, of 2.40 Å, lengthen by 0.08 Å, and its bond to K, of 2.92 Å, shortens by 0.06 Å. The Se moves 0.30 Å relative to those neighbours.", "At a charge of +1 it or the atoms near it can rearrange, but the best such structure that was found misses being stable by 0.14 eV where it comes nearest: it has 6 Se at 2.90 to 3.52 Å and 3 Zn at 3.11 to 3.21 Å, where Zn had 4 Se at 2.47 Å (of which 1 Se is now 3.63 Å away), and lies 1.8 Å off the site, and 2 Se atoms have moved 1.0 to 1.1 Å off their sites, and two Se have formed a bond of 2.42 Å.", "These energies put the crystal 8 meV per atom above its competing phases of other formulas, which is within the functional's error, so it is taken as level with them, which narrows the chemical potentials' range or fixes them.", "The following capture's numbers are only for information, and aren't settled, since the carrier is loosely trapped, and in an earlier test in GaN such a one's emission came out 0.8 eV too low, or 23% of its gap. At a charge of 0 the defect can capture an electron from the conduction-band bottom, which frees 1.72 eV. The atoms then move, by 3.2 amu^½ Å in mass-weighted distance, and give 0.28 eV to phonons, so the emission peaks at 1.44 eV. That relaxation includes its change of +0.06 eV from the first supercell to the larger one in r²SCAN. Of the first supercell's 0.22 eV, 0.08 eV is the correction for the cell's size, mostly for the ions' polarisation beyond it. The motion and its forces are only those within the cell. By the forces that set off that motion, the phonons' mean energy is 23 meV, and so the Huang–Rhys factor is 12. That makes the band 0.19 eV wide at half its height in the cold, and 0.29 eV at 300 K. The two states' parabolas cross 1.9 eV up, which is the classical barrier to capture without light. Any error in HSE06's gap passes into these energies.", "The supercell's shape and volume were held, and the strain around this K reaches its images, so the formation energies may be too high or too low.", "In GaN, two holes that spread as far over their neighbours as this one still came out about 0.2 eV too deep, or 6% of its gap, in the larger supercell. HSE06 often makes so wide a gap too narrow, by a few tenths of an eV or, in the widest, by over 2 eV, so levels may lie further from one edge or both than is given, and one just inside the true gap may be missed. The edges' error also passes into the formation energies of charged states, and of those with a shallow or localised carrier.", "The chemical potentials rest on energies at 0 K in r²SCAN, by our DFT code, of the elements, the host and any competing phases, each relaxed within its symmetry and searched for lower magnetic states in small cells. Those phases were picked from lists of known and predicted crystals by earlier calculations and learned potentials' estimates, so one may have been missed. Unmeasured cells that seem to be only the host with a little of the guest weren't counted.", "The potentials depend on a compound of which our lists have no measured structure. If it isn't really so stable, the defect would usually cost less."], "on HSE06": ["Our DFT code then relaxed the perfect cell and four of the defect's structures in HSE06, on the same lattice. The perfect cell's atoms hardly moved. The valence-band top and the gap of 2.50 eV are HSE06's by our DFT code for the crystal's own cell, whose atoms were relaxed likewise, but on a k-mesh and with its symmetry kept. That hardly changed the gap.", "At each structure's end our DFT code searched for a lower electronic state, with the net spin free. The atoms were held in that search, so it can miss a state that is lower only once they have moved. For the states that count it found none more than 0.03 eV lower.", "With r²SCAN, VASP also relaxed the states that are stable or nearly so in a larger supercell, of 128 atoms whose images lie 16.1 Å apart, and corrected them likewise. That changed their energies by +0.07 eV at +1, +0.03 eV at 0 and +0.06 eV at −1. HSE06 wasn't run in that cell, and its energies at those charges are given the same changes. Any other charge takes the change of the nearest one that was repeated without a trapped carrier. Where its own hole is spread and not trapped, that state takes the change of the one without it.", "As the Fermi level rises through the gap, the defect's charge goes from +1 to 0, then −1. (+1/0) lies 0.24 eV above the valence-band top and 2.26 eV below the conduction-band bottom. (0/−1) lies 0.51 eV above the valence-band top and 1.99 eV below the conduction-band bottom.", "Counting from the valence-band top, the study from r²SCAN's energies, in the same gap, has (0/−1) at 0.78 eV. That study's energy at a charge of 0 isn't plain r²SCAN's, whose self-interaction tends to spread a carrier. The trapped hole's energy is taken from its orbital, as calculated in the same structure without that carrier.", "At a charge of −1, it has 4 Se at 2.87 to 2.90 Å, where Zn had 4 Se at 2.47 Å. At a charge of 0, with one unpaired electron and 53% of the atoms' spin on two Se, it has 4 Se at 2.88 to 3.00 Å, where Zn had 4 Se at 2.47 Å, and lies 0.7 Å off the site, and 2 Se atoms have moved 0.7 Å away from the defect's site. At a charge of +1, it has 6 Se at 2.90 to 3.52 Å and 3 Zn at 3.12 to 3.19 Å, where Zn had 4 Se at 2.47 Å (of which 1 Se is now 3.61 Å away), and lies 1.8 Å off the site, and 2 Se atoms have moved 1.0 to 1.1 Å off their sites, and two Se have formed a bond of 2.37 Å.", "The defect's own relaxation in HSE06 gained 0.01 eV at +1, 0.01 eV at 0 and 0.01 eV at −1. At a charge of 0 a carrier has a wide orbital, which in so small a cell gains up to 0.09 eV too much by exchange with itself, so it may be bound that much less. With self-interaction taken out, the study in r²SCAN traps a hole 0.78 eV from the valence-band top, at a charge of 0. Methods can differ by half an eV or more on such a carrier, even on one structure.", "The following capture's numbers are only for information, and aren't settled, since a carrier has a wide orbital, which so small a cell confines. At a charge of 0 the defect can capture an electron from the conduction-band bottom, which frees 1.99 eV. The atoms then move, by 6.4 amu^½ Å in mass-weighted distance, and give 0.23 eV to phonons, so the emission peaks at 1.75 eV. Of that relaxation, 0.06 eV is the correction for the cell's size, mostly for the ions' polarisation beyond it. The motion and its forces are only those within the cell. By the forces that set off that motion, the phonons' mean energy is 18 meV, and so the Huang–Rhys factor is 13. That makes the band 0.15 eV wide at half its height in the cold, and 0.26 eV at 300 K. The two states' parabolas cross 3.3 eV up, which is the classical barrier to capture without light. Any error in HSE06's gap passes into these energies.", "No starting structure put a second hole into the first one's distortion, so a state with two may lie lower than any here, which would deepen its level or add one.", "HSE06 often makes so wide a gap too narrow, by a few tenths of an eV or, in the widest, by over 2 eV, so levels may lie further from one edge or both than is given, and one just inside the true gap may be missed.", "This K has no valence electron left to give once the defect's charge is −1, so at +1 the further holes are on the host's atoms."], "on DD-RSH-CAM": ["Our DFT code then relaxed the perfect cell and four of the defect's structures in DD-RSH-CAM, on the same lattice. The perfect cell's atoms moved by up to 0.01 Å, which gained 0.02 eV, and the defect's structures were given the same moves beforehand. The valence-band top and the gap of 3.20 eV are DD-RSH-CAM's by our DFT code for the crystal's own cell, whose atoms were relaxed likewise, but on a k-mesh and with its symmetry kept. That hardly changed the gap. DD-RSH-CAM's share of exact exchange falls from 100% at short range to 16% at long range, which is the inverse of the crystal's electronic permittivity, and is half way between at 0.4 Å.", "At each structure's end our DFT code searched for a lower electronic state, with the net spin free. The atoms were held in that search, so it can miss a state that is lower only once they have moved. For the states that count it found none more than 0.03 eV lower.", "With r²SCAN, VASP also relaxed the states that are stable or nearly so in a larger supercell, of 128 atoms whose images lie 16.1 Å apart, and corrected them likewise. That changed their energies by +0.07 eV at +1, +0.03 eV at 0 and +0.06 eV at −1. DD-RSH-CAM wasn't run in that cell, and its energies at those charges are given the same changes. Any other charge takes the change of the nearest one that was repeated without a trapped carrier. Where its own hole is spread and not trapped, that state takes the change of the one without it.", "Counting from the valence-band top, the study from r²SCAN's energies, in HSE06's gap of 2.5 eV, has (0/−1) at 0.78 eV. That puts (0/−1) 1.72 eV below HSE06's conduction-band bottom. That study's energy at a charge of 0 isn't plain r²SCAN's, whose self-interaction tends to spread a carrier. The trapped hole's energy is taken from its orbital, as calculated in the same structure without that carrier.", "At a charge of −1, it has 4 Se at 2.88 Å, where Zn had 4 Se at 2.47 Å. At a charge of 0, with one unpaired electron and 58% of the atoms' spin on two Se, it has 4 Se at 2.86 to 2.99 Å, where Zn had 4 Se at 2.47 Å, and lies 0.7 Å off the site, and 2 Se atoms have moved 0.7 Å away from the defect's site. At a charge of +1, it has 6 Se at 2.89 to 3.49 Å and 3 Zn at 3.10 to 3.18 Å, where Zn had 4 Se at 2.47 Å (of which 1 Se is now 3.60 Å away), and lies 1.8 Å off the site, and 2 Se atoms have moved 1.0 to 1.1 Å off their sites, and two Se have formed a bond of 2.37 Å.", "The defect's own relaxation in DD-RSH-CAM gained 0.04 eV at +1, 0.03 eV at 0 and 0.01 eV at −1. With self-interaction taken out, the study in r²SCAN traps a hole 0.78 eV from the valence-band top, at a charge of 0. Methods can differ by half an eV or more on such a carrier, even on one structure.", "The atoms then move, by 7.1 amu^½ Å in mass-weighted distance, and give 0.26 eV to phonons, so the emission peaks at 2.10 eV. Of that relaxation, 0.07 eV is the correction for the cell's size, mostly for the ions' polarisation beyond it. The motion and its forces are only those within the cell. By the forces that set off that motion, the phonons' mean energy is 19 meV, and so the Huang–Rhys factor is 13. That makes the band 0.17 eV wide at half its height in the cold, and 0.28 eV at 300 K. The two states' parabolas cross 4.3 eV up, which is the classical barrier to capture without light. Any error in DD-RSH-CAM's gap passes into these energies. Stiff modes rule the phonons' mean energy, so the Huang–Rhys factor is a lower bound. This hybrid's light, as it's calculated here, wasn't checked against measurement.", "No starting structure put a second hole into the first one's distortion, so a state with two may lie lower than any here, which would deepen its level or add one.", "The search can miss holes that are trapped on separate anions, and the hybrid was given a further start for them only where its notes say so, on one choice of atoms. So a state with several holes may lie lower than any here, by some tenths of an eV or more, which would move or add levels on the valence band's side.", "This K has no valence electron left to give once the defect's charge is −1, so at +1 the further holes are on the host's atoms."]}, "run_times": ["HSE06 single point, with a search for lower states, in our DFT code, 2 runs (64 atoms): 235 to 246 s each on 8 vCPUs (AMD EPYC, Intel Xeon).", "HSE06 relaxation, with a search for lower states, in our DFT code, 6 runs (64 atoms): 91 to 658 s each on 8 vCPUs (AMD EPYC, Intel Xeon).", "HSE06 band edges of the host in our DFT code (16 atoms): 20 s on 16 vCPUs (AMD EPYC).", "HSE06 relaxation of the host's own cell in our DFT code (16 atoms): 105 s on 8 vCPUs (Intel Xeon).", "HSE06 band edges of the host in our DFT code (16 atoms): 64 s on 8 vCPUs (AMD EPYC).", "DD-RSH-CAM single point, with a search for lower states, in our DFT code, 2 runs (64 atoms): 280 to 347 s each on 8 vCPUs (AMD EPYC, Intel Xeon).", "DD-RSH-CAM relaxation, with a search for lower states, in our DFT code, 6 runs (64 atoms): 210 to 2,115 s each on 8 vCPUs (AMD EPYC, Intel Xeon).", "DD-RSH-CAM band edges of the host in our DFT code (16 atoms): 48 s on 16 vCPUs (AMD EPYC).", "DD-RSH-CAM relaxation of the host's own cell in our DFT code (16 atoms): 224 s on 8 vCPUs (Intel Xeon).", "DD-RSH-CAM band edges of the host in our DFT code (16 atoms): 260 s on 8 vCPUs (Intel Xeon).", "HSE06 single point of a reference in our DFT code, 2 runs (1 to 2 atoms): 9 to 15 s each on 8 vCPUs (AMD EPYC).", "r²SCAN single point, with a search for lower states, in our DFT code, 3 runs (64 atoms): 57 to 78 s each on 8 vCPUs (AMD EPYC, Intel Xeon).", "r²SCAN single point of a reference in our DFT code, 2 runs (1 to 2 atoms): 3 to 4 s each on 8 vCPUs (AMD EPYC)."]}